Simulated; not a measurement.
{"formula": "Ti4Nb3Pd", "space_group": "Pmmm", "property": "magnetic ground state among collinear orders", "method": {"name": "r²SCAN", "program": "dft", "known_error": "On metals with no moment on V to Ni or in an f shell in our tests, it told rightly whether a magnet has a net moment or is an antiferromagnet in 4 of 7, gave moments to 7 of 18 that have no magnetic order, and made weak magnets' moments several times too large. Its competing phases and elements may have used any of our builds. Put on one zero, their energies agreed within 0.13 meV per atom in nine of ten, but about one magnetic run in fifty ended in another state."}, "notes": ["The moments are spins alone, and a site's is that within a sphere whose radius is about 0.4 of its atom's shortest bond.", "A label such as Ti1 counts that element's sites, in the structure's order."], "caution": "Some of these results are doubtful; see the notes after them.", "structure": {"cell": {"a": 3.25, "b": 4.544, "c": 9.152}, "sites": [["Ti", "1a", 0, 0, 0], ["Ti", "1c", 0, 0, 0.5], ["Ti", "2r", 0, 0.5, 0.2597], ["Nb", "1f", 0.5, 0.5, 0], ["Nb", "2s", 0.5, 0, 0.2509], ["Pd", "1h", 0.5, 0.5, 0.5]], "relaxed_in": "r²SCAN", "starting_structure": "a calculated one from the Alexandria database"}, "values": {"magnetic_order": "antiferromagnetic", "kind_of_order_is_decided_in_this_method": true, "net_moment_μB_per_formula_unit": 0.0, "site_moments_μB": {"Ti1": [0.73, -0.73], "Ti2": [0.27, -0.27], "Ti3": [0.41, -0.41]}, "list_of_orders": [{"order": "the ground state's order (spins opposed in all of the Ti2–Ti3 pairs at 3.16 Å, all of the Ti1–Ti1 pairs at 3.24 Å and none of the Ti2–Ti2 pairs at 4.55 Å)", "energy_meV_per_magnetic_atom": -8.8}, {"order": "spins opposed in all of the Ti1–Ti1 pairs at 3.24 Å (0.4 μB on only 3/4 of the Ti)", "energy_meV_per_magnetic_atom": -3.5}, {"order": "parallel spins (0.2 μB on only half of the Ti)", "energy_meV_per_magnetic_atom": 0}]}, "ground_state": {"method": "r²SCAN", "program": "dft", "energy_above_hull_meV_per_atom": 66}, "notes_on_the_results": {"notes": ["By their coarse meshes of k-points, the list's energies can be several meV off.", "Spins are opposed in all of the Ti1–Ti1 pairs at 3.25 Å and in all of the Ti3–Ti3 pairs at 3.25 Å. The spins form alternating (120) layers, 1.9 Å apart. DFT often gives a metal weak moments that the real one lacks, so this one's may not be real.", "This is the lowest state found from 13 collinear starts. The list's distances and energies, per magnetic atom, are from rougher runs with fewer k-points, on the structure relaxed from parallel spins. With the two compared states relaxed and with the full k-points, this state lies 9.0 meV per magnetic atom below parallel spins. The list leaves out further states, from +0.3 up. The atoms that count as magnetic here are 3/4 of the Ti."]}}